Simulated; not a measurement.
{"formula": "Cu4Zn3Ga2", "space_group": "R-3m", "property": "optical response and colour of a metal", "method": {"name": "r²SCAN", "program": "dft", "known_error": "In our tests on 21 metals, its reflectance near 633 nm missed the measured one by 4 percentage points in the median, but by 19 to 28 in copper, TiN and AuAl₂, and in an earlier test by 38 in VN."}, "notes": ["The spectrum is that of independent particles, without local fields or spin–orbit coupling. The free electrons' damping isn't calculated, but taken as 0.1 eV. The transitions between bands are smeared by 0.1 eV, and their lifetimes, which would smooth peaks and dips, are left out.", "A reflectance is a flat surface's at normal incidence, and the colour is that of its mirror reflection in daylight. They and ε are means over polarisations. The film is free-standing and has that mean ε, and the sunlight is AM1.5G. The sphere is far smaller than the wavelength, and a value for a range is a mean over photon energy. The dip is the lowest clear local minimum from 390 to 750 nm, and its place is only rough.", "r²SCAN puts the filled d bands of Cu too high, so any transitions from them begin too low, in a true metal by some tenths of an eV.", "The lowest plasmon is taken as the first energy at which ε₁ rises through zero with an ε₂ under 2, or under 5 if that zero is sharp. The strongest peak of energy loss can lie far higher. Over 8 eV ε₁ often grazes zero, so the plasmon can be many eV wide, and another zero could have counted. Its energy hasn't been tested against measurement."], "values": {"unscreened_plasma_energy_of_free_electrons_eV": 7.95, "least_unscreened_plasma_energy_over_polarisations_eV": 7.58, "polarisation_of_plasmon_and_onset": "none, as they are those of the mean ε", "lowest_plasmon_eV": 14.18, "interband_onset_eV": null, "reflectance_percent": {"450 nm": 59, "550 nm": 57, "633 nm": 66, "650 nm": 66}, "permittivity_at_633_nm": {"ε1": -8.8, "ε2": 14}, "dip_in_reflectance": {"wavelength_nm": 500, "reflectance_percent": 55}, "interband_ε2": {"0.5 eV": 61, "0.75 eV": 39, "1 eV": 32, "1.25 eV": 13, "1.5 eV": 9.7, "2 eV": 13, "3 eV": 14, "5 eV": 6.0}, "plasmonic_quality_−ε1/ε2_at_633_nm": 0.63, "colour_CIELAB": {"L*": 81, "a*": 6, "b*": 1, "C*": 6}, "sunlight_absorbed_by_an_opaque_piece_percent": 25, "daylight_through_a_10_nm_film_percent": 28, "width_of_hyperbolic_range_eV": 0.0, "absorption_of_a_small_sphere_in_water_um2_per_um3": {"400 to 700 nm": 17, "700 to 1350 nm": 2.9}, "mean_interband_ε2_from_800_to_2500_nm": 29}, "structure": {"cell": {"a": 4.111, "c": 25.119}, "sites": [["Cu", "6c", 0, 0, 0.0991], ["Cu", "6c", 0, 0, 0.295], ["Zn", "3a", 0, 0, 0], ["Zn", "6c", 0, 0, 0.3986], ["Ga", "6c", 0, 0, 0.1959]], "relaxed_in": "r²SCAN", "starting_structure": "a calculated one from the Alexandria database"}, "ground_state": {"method": "r²SCAN", "program": "dft", "energy_above_hull_meV_per_atom": 23, "magnetic_order": "none"}, "notes_on_the_results": {"notes": ["The free electrons' plasma energy is 7.95 eV (8.1 across c and 7.6 along c). With the transitions between bands, the lowest plasmon lies at 14.18 eV, where the mean ε₁ rises through zero and ε₂, with the free electrons' part, is 0.77.", "Up to 8 eV, the mean ε₂ of the transitions between bands has a local peak of 17 at 2.7 eV. It is already over 1 at 0.3 eV, the lowest energy that is looked at, so no onset is given. A clear window, in which it stays under 1 just above the plasmon, is looked for only where the plasmon lies under 5 eV.", "At 633 nm, by axis, ε is −11 + 11i across c and −4.1 + 20i along c. Depending on the polarisation, it reflects 70% across c and 58% along c, a contrast of 12 points.", "The absorption of a small sphere of it in water has no strong, clear peak between 0.5 and 5 eV, but rises to 88 μm² per μm³ by 5 eV. The sphere's plasmon needs ε₁ near −3.5 and a small ε₂."]}, "run_times": {"this_property": ["r²SCAN single point with independent-particle optics (9 atoms, 578 k-points, 39 empty bands, k·p interpolation between the k-points): 87 min on 4 vCPUs (AMD EPYC)."]}}